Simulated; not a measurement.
{"formula": "TbPO4", "space_group": "I4_1/amd", "property": "point defect", "of": {"defect": "Tb vacancy"}, "method": {"name": "r²SCAN supercell at one k-point, searched from several starting structures in PBEsol, corrected for its size, and set against HSE06's band edges", "program": "VASP 6.6.1, with our DFT code for the band edges and the permittivity, and pydefect 0.10.1 for the correction", "known_error": "This sort of defect wasn't checked systematically, but donors' levels deeper than 0.1 eV were 0.4 eV from measured ones on average, and anion vacancies' 0.6 eV, and localised holes were up to 0.8 eV too deep; formation energies were 0.5 eV off for Schottky and Frenkel pairs, nearly all in halides, and a like calculation of neutral oxygen vacancies was 0.8 eV off."}, "notes": ["Charges from +3 to −3 were calculated, in a supercell of 72 atoms whose images lie 9.8 Å apart. There, at one mean-value k-point, away from Γ, VASP relaxed 55 defect structures with PBEsol, and then, with r²SCAN, the best at each charge that the defect held. A relaxation stops, often at its first step in the second functional, once it is predicted to gain under 4 meV more in the first or 8 meV in the second, and that gain is counted. One that runs out of steps may have up to 50 meV left. The size correction (after Kumagai and Oba) uses a static permittivity of 8.1 to 9.1 by axis.", "Aligned by the mean electrostatic potential, HSE06's valence-band top lies 0.82 eV below r²SCAN's, and its conduction-band bottom 0.34 eV above r²SCAN's, whose gap is 6.72 eV with the supercell's settings. The 4f electrons of Tb are held in the core, so any band edge, level or trapping that they would bring is left out. Unless it is said below, a deep level stays put while those edges move, so its depth changes by that edge's shift.", "The competing phases have Tb only as trivalent, so a real phase with another valence could raise the defect's least cost.", "The remaining notes are on the crystal's structure and ground state.", "Tb is calculated as trivalent, with its 4f electrons held in the core, so their moment and levels are left out. Its PAW file is pslibrary's, regenerated with an added f projector that was set by agreement with VASP.", "Tb's filled 4f level can really lie above the anions' bands, and narrow the gap greatly.", "The gap in r²SCAN is usually too narrow, unless a real 4f level lies inside it."], "caution": "Some of these results are doubtful; see the notes after them.", "values": {"host_band_gap_eV": 7.88, "stable_charges": null, "transition_levels": [{"charges": "-1/-2", "above_valence_band_eV": null, "below_conduction_band_eV": null}, {"charges": "-2/-3", "above_valence_band_eV": 2.57, "below_conduction_band_eV": 5.31, "kind": "hole localised at the defect"}], "formation_energy_with_fermi_level_at_valence_band_top_eV": {"+1": 6.27, "-1": null, "-2": 8.94, "-3": 11.51}, "formation_energy_with_fermi_level_in_mid_gap_eV": -0.31, "growth_for_these_energies": {"favours_the_defect": "most", "chemical_potentials_from_elements_at_0_K_eV": {"Tb": -10.43}, "in_equilibrium_with": ["O₂ gas at 1000 K and 1 bar", "solid TbP₃O₉ (structure by analogy)"]}, "opposite_growth": {"chemical_potentials_from_elements_at_0_K_eV": {"Tb": -3.63}, "in_equilibrium_with": ["solid Tb₂O₃ from the Materials Project", "solid TbP from the Materials Project"], "adds_to_formation_energy_eV": 6.8}, "unpaired_electrons_outside_4f_shells": {"-2": 1, "-3": 0}, "capture_of_a_carrier": {"charge_before": -2, "captures": "electron", "zero_phonon_line_eV": 5.31, "relaxation_energy_eV": 1.34, "mean_phonon_energy_meV": 79, "huang_rhys_factor": 17.0, "classical_barrier_to_nonradiative_capture_eV": 2.93, "emission_peak_if_radiative_eV": 3.97, "emission_width_at_300_K_eV": 0.8}}, "structure": {"origin_choice": 2, "cell": {"a": 6.925, "c": 6.044}, "sites": [["Tb", "4a", 0, 0.75, 0.125], ["P", "4b", 0, 0.25, 0.375], ["O", "16h", 0, 0.0757, 0.2164]], "relaxed_in": "r²SCAN", "starting_structure": "a measured one from the Crystallography Open Database"}, "ground_state": {"method": "r²SCAN", "program": "our DFT code", "energy_above_hull_meV_per_atom": 0, "magnetic_order_without_4f_moments": "none"}, "notes_on_the_results": {"notes": ["At the level (−2/−3) the hole is localised on a single O (one with 1 P and 1 Tb neighbours). Its energy is taken from the orbital that it empties, in the distorted cell with that orbital filled, since r²SCAN would spread it out, and moves with the valence-band top from r²SCAN to HSE06.", "At a charge of −3, its 8 nearest O (at first 2.32 to 2.39 Å away) move about 0.1 Å outwards. At a charge of +1, one O atom nearby moves 2.2 Å, into the empty site, and then has 2 O at 1.36 to 1.64 Å. At a charge of −2 the defect has the localised hole. 66% of its orbital is on one O, with 19% on another O nearby. The first O's bond to P, of 1.50 Å, lengthens by 0.06 Å, and its bond to Tb, of 2.18 Å, lengthens by 0.23 Å.", "At a charge of −2 the defect can capture an electron from the conduction-band bottom, which frees 5.31 eV. The atoms then move, by 3.0 amu^½ Å in mass-weighted distance, and give 1.34 eV to phonons, so the emission peaks at 3.97 eV. Of that relaxation, 0.46 eV is the correction for the cell's size, mostly for the ions' polarisation beyond it. The motion and its forces are only those within the cell. By the forces that set off that motion, the phonons' mean energy is 79 meV, and so the Huang–Rhys factor is 17. That makes the band 0.77 eV wide at half its height in the cold, and 0.80 eV at 300 K. The two states' parabolas cross 2.9 eV up, which is the classical barrier to capture without light. Any error in HSE06's gap passes into these energies. Stiff modes rule the phonons' mean energy, so the Huang–Rhys factor is a lower bound. The electron is taken from its band's edge, though by this method it first traps itself in this crystal, by 0.48 eV, which would lower the zero-phonon line by as much. In our tests in GaN, this method's emission peaks were 0.15 to 0.9 eV too low.", "At a charge of +1 and −1 at least one starting structure didn't settle, or rearranged the whole cell, and is left out. At a charge of −1 or above, the vacancy's holes can bond the anions around it in many ways. So further starting structures brought those anions together, or moved one towards the empty site. The most promising new structures, if any, were also relaxed in r²SCAN, and count where it finds them clearly lower. A still lower one isn't ruled out. A real Tb ion may take a hole itself, and turn tetravalent, so a state or level that has holes on other atoms may not be real.", "These further numbers aren't settled. States at a charge of +2, 0 and −1 aren't counted, since this method can't put a further, loosely held hole on the same footing as the trapped first one. If they are counted, then by r²SCAN's own states, at +3, +2, +1, 0, −1, −2 and −3, without the trapped one, the metastable (0/−1) lies 0.78 eV above the valence-band top, (+2/−1) lies 0.81 eV above the valence-band top and (−1/−2) lies 1.62 eV above the valence-band top.", "By this method a hole also traps itself in the perfect crystal, by 0.53 eV, so no more than the rest of its depth binds it to the defect. Whether a charge more positive than −1 is stable isn't known, since that turns on an energy that this method can't give.", "These numbers aren't settled, and are only for information. The charges that came out stable are +1, −2 and −3. With the Fermi level at the valence-band top, the formation energy came out at 8.69 eV or less at a charge of −1. A bound isn't a run's energy, but that of the next charge with a weakly bound carrier added. Counted from the valence-band top, the runs put the level (+1/−2) at 0.89 eV.", "O₂ is taken as no richer than at 1000 K and 1 bar, and all else is at 0 K. With the Fermi level less than 4.04 eV below the conduction-band bottom its energy is below zero, so it would form until it had pushed the Fermi level back.", "The size correction reaches 2.7 eV, so the energy at a charge of −3 is less sure. Only the nearest neighbours are listed, so longer bonds may be left out. HSE06 often makes so wide a gap too narrow, by a few tenths of an eV or, in the widest, by over 2 eV, so levels may lie further from one edge or both than is given, and one just inside the true gap may be missed. The edges' error also passes into the formation energies of charged states, and of those with a shallow or localised carrier.", "The remaining notes are on the crystal's structure and ground state.", "Only estimates put some other structures of this formula higher, so one may still be lower. They rest partly on a stored DFT result in VASP's r²SCAN, shifted by a fit to the scale of our DFT code's r²SCAN, and partly on a structure that a learned potential relaxed, and DFT didn't."]}, "run_times": {"this_property": ["Our DFT code, r²SCAN single point (12 atoms, 4×4×4 k-mesh): 8 s on 4 vCPUs (Intel Xeon).", "Our DFT code, HSE06 single point with band energies (12 atoms, 32 k-points, bands at 2 k-points): 18 s on 16 vCPUs (Intel Xeon).", "Our DFT code, r²SCAN single point with band energies (12 atoms, 5×5×5 k-mesh, bands at 4 k-points): 9 s on 4 vCPUs (Intel Xeon).", "Our DFT code, r²SCAN DFPT Γ-point phonons, permittivity and Born charges with their ground state (12 atoms, 4×4×4 k-mesh): 43 s on 16 vCPUs (AMD EPYC).", "pydefect, finite-size charge corrections, 69 runs: 2 to 3 s each on 4 vCPUs, summing to 2.7 min.", "Its runs, timed or not, include those on the perfect crystal, and any on an element, but not those behind its hull of competing phases."]}}